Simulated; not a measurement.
{"formula": "CuMn3I8", "space_group": "C2/m", "property": "magnetic ground state among collinear orders", "method": {"name": "r²SCAN+U+rVV10 (U = 1.7 eV on Mn)", "program": "dft", "known_error": "On oxides and halides with a U in our tests, it told rightly whether a magnet has a net moment or is an antiferromagnet in 158 of 184, missed measured ordered moments by 0.3 μB on average, and gave an order to 10 of 11 that really have none. Its competing phases and elements may have used any of our builds. Put on one zero, their energies agreed within 0.13 meV per atom in nine of ten, but about one magnetic run in fifty ended in another state."}, "notes": ["The moments are spins alone, and a site's is that within a sphere whose radius is about 0.4 of its atom's shortest bond.", "A label such as Mn1 counts that element's sites, in the structure's order.", "The values with spin–orbit coupling rest on a further run, with no atom moved and the spins started along c. All the others leave it out.", "The polarisation is averaged over about 0.1 eV.", "r²SCAN binds monovalent Cu in halides too weakly against divalent Cu and the metal, by 0.3 to 0.5 eV for each Cu atom in our tests against measurement. So it makes the real CuCl, CuBr and CuI unstable, and halides with less Cu too stable."], "caution": "Some of these results are doubtful; see the notes after them.", "structure": {"cell": {"a": 14.089, "b": 8.248, "c": 8.341, "beta": 125.48}, "sites": [["Cu", "2a", 0, 0, 0], ["Mn", "2b", 0, 0.5, 0], ["Mn", "4e", 0.25, 0.25, 0], ["I", "4i", 0.2341, 0, 0.2329], ["I", "4i", 0.2476, 0, 0.7522], ["I", "8j", 0.0002, 0.2509, 0.7555]], "relaxed_in": "r²SCAN+U+rVV10 (U = 1.7 eV on Mn)", "starting_structure": "a calculated one from the Alexandria database"}, "values": {"magnetic_order": "ferrimagnetic", "kind_of_order_is_decided_in_this_method": false, "net_moment_μB_per_formula_unit": 14.0, "magnetisation_T": 0.41, "site_moments_μB": {"Cu": -0.35, "Mn1": 4.61, "Mn2": 4.6, "I1": -0.05, "I2": 0.06}, "spin_polarisation_at_fermi_level_percent": 100, "whole_band_gap_of_the_insulating_spin_eV": 2.72, "with_spin_orbit": {"sizes_of_spin_moments_μB": {"Cu": 0.32, "Mn": 4.6}, "net_spin_moment_μB_per_formula_unit": 14.05}, "without_it_on_the_same_k_points": {"sizes_of_spin_moments_μB": {"Cu": 0.35, "Mn": 4.6}, "net_spin_moment_μB_per_formula_unit": 14.0}, "list_of_orders": [{"order": "the ground state's order (spins opposed in all of the Cu–Mn2 pairs at 4.08 Å and none of the Mn1–Mn2 pairs at 4.08 Å)", "energy_meV_per_magnetic_atom": -7.4}, {"order": "spins opposed in half of the Cu–Mn2 pairs at 4.08 Å, half of the Mn1–Mn2 pairs at 4.08 Å and none of the Mn2–Mn2 pairs at 4.14 Å", "energy_meV_per_magnetic_atom": -6.8}, {"order": "spins opposed in half of the Cu–Mn2 pairs at 4.08 Å, half of the Mn1–Mn2 pairs at 4.08 Å and all of the Mn2–Mn2 pairs at 4.14 Å", "energy_meV_per_magnetic_atom": -6.4}, {"order": "parallel spins", "energy_meV_per_magnetic_atom": 0}]}, "ground_state": {"method": "r²SCAN+U+rVV10", "program": "dft", "energy_above_hull_meV_per_atom": 31}, "notes_on_the_results": {"notes": ["By their coarse meshes of k-points, the list's energies can be several meV off.", "The magnetic order is undecided, since the lowest states are too close to rank with confidence. One of them has opposed spins and no net moment, and the values are for another. Spins are opposed in all of the Cu–Mn2 pairs at 4.08 Å and in none of the Mn1–Mn2 pairs at 4.08 Å.", "This is the lowest state found from 23 collinear starts. The list's distances and energies, per Cu or Mn atom, are from rougher runs with fewer k-points, on the structure relaxed from parallel spins. With the two compared states relaxed and with the full k-points, this state lies 7.6 meV per Cu or Mn atom below parallel spins. The list leaves out further states, from −5.6 up.", "The electrons with a U may settle in several states, and this is the lowest that a search found in this cell.", "The ground state's Fermi level lies about 0.4 eV below a gap of about 2.1 eV, with 1 hole between them for every 12 atoms. It is a half-metal, with its gap in the minority spin.", "The crystal comes out as a metal with its U, which suits insulators: a U favours moments, and an order of charges or orbitals that would open a gap can be missed."]}}